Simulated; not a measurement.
{"material": "amorphous Ti₀.₇Nb₀.₃O₁.₅₆N₀.₃₉ on GaN", "family": "amorphous insulators on GaN and silicon carbide", "design": {"channel": "GaN", "host": "Ti", "guest": "Nb", "share": 0.3, "nitrogen": 0.2}, "what": "one periodic stack of amorphous Ti₀.₇Nb₀.₃O₁.₅₆N₀.₃₉ and GaN(0001), with two interfaces", "formula": "Ga120Nb11Ti26H18N135O66", "method": "Quenched from the melt with the learned potential PET-MAD, and partly relaxed in r²SCAN with the channel's inner planes held. The barriers use this stack's line-up, HSE06 edges for the channel, and dielectric-dependent PBE0 edges for the vibrating glass. The channel is two mirrored halves, whose backs are capped with hydrogen and face each other across a gap.", "check_against_measurements": {"summary": "Barriers for holes were compared with 18 photoemission values from three groups, mostly of simple oxides on GaN. A change of insulator within one group's values was 0.63 eV off, against 1.03 eV for predicting no change, but among the metal oxides alone it was hardly better than predicting no change. Barriers for electrons failed the same check (1.6 eV off, no better than no change), and oxynitrides, the interface's own dipole and the other properties are unchecked.", "properties": {"barrier for holes": {"bar": "missed, with an error in a change of 0.63 eV, where 0.5 was allowed and predicting no change gives 1.03", "least_change_taken_as_resolved": "0.65 eV"}}, "failed": {"barrier for electrons": "an error in a change of 1.63 eV, against a bar of 0.50 and 1.60 for predicting no change"}}, "known_limit": "Against 12 measured cases on GaN and SiC, ten of this method's conduction edges were within about 0.8 eV, as often high as low. MgO's was about 3 eV too low, and that of an oxide of Al and Ti 1.5 eV too high. So a change in the barrier for electrons between insulators was no better than predicting none.", "caveats": ["By our own rule, a cell is partly crystallised if its cations' strongest Bragg peak is over half a perfect crystal's. Glassy ones have 0.15 to 0.4 of it, and some lie between.", "The hybrid's gaps of these glasses can miss those of real films by about 2 eV either way. Silica's is 9.9 eV against a measured 8.9 (Afanas'ev and Stesmans, 2000), and MgO's barriers on GaN are 2.3 eV for holes and 0.1 for electrons, against a measured 1.2 and 2.8 (Supardan and colleagues, 2019)."], "against_photoemission": "This very pair wasn't compared. In the check's TiO₂ on GaN, the insulator's conduction edge over the channel's valence edge is 0.53 eV above one group's measured value, and the barrier for holes is 0.34 eV above one group's measured value. Nitrogen moves the valence edge, and this design may miss by another amount.", "quench_ps": 13.8, "partly_crystallised": false, "strongest_bragg_peak_of_the_cations": 0.305, "barriers_ev": {"electrons": 0.124, "holes": 0.326}, "r2scan_gap_at_one_k_point_ev": 1.965, "largest_force_left_ev_angstrom": 0.098, "structure_from_learned_potential": {"lattice_angstrom": [[9.567, 5.524, 0.0], [-9.567, 5.524, 0.0], [0.0, 0.0, 46.041]], "sites_fractional": [["Ga", 0.99, 0.4958, 0.6099], ["Ga", 0.1623, 0.8312, 0.61], ["Ga", 0.9976, 0.9991, 0.6096], ["Ga", 0.16, 0.3312, 0.6093], ["Ga", 0.3222, 0.6609, 0.6111], ["Ga", 0.3265, 0.1612, 0.6092], ["Ga", 0.4963, 0.4976, 0.6089], ["Ga", 0.662, 0.8286, 0.6094], ["Ga", 0.4974, 0.9953, 0.6121], ["Ga", 0.6568, 0.3252, 0.6095], ["Ga", 0.83, 0.6647, 0.6071], ["Ga", 0.8282, 0.1621, 0.608], ["N", 0.1578, 0.6632, 0.5958], ["N", 0.331, 0.9959, 0.596], ["N", 0.1634, 0.1665, 0.5953], ["N", 0.3289, 0.4986, 0.5965], ["N", 0.4931, 0.8267, 0.5968], ["N", 0.4921, 0.3293, 0.5955], ["N", 0.6627, 0.664, 0.5946], ["N", 0.8293, 0.9944, 0.5953], ["N", 0.6608, 0.1601, 0.5957], ["N", 0.8236, 0.4934, 0.5956], ["N", 0.9984, 0.8331, 0.5955], ["N", 0.9927, 0.3317, 0.5949], ["Ga", 0.1657, 0.6664, 0.5534], ["Ga", 0.3335, 0.9993, 0.5535], ["Ga", 0.1666, 0.1669, 0.553], ["Ga", 0.3329, 0.5003, 0.5535], ["Ga", 0.4988, 0.8326, 0.5539], ["Ga", 0.4989, 0.3328, 0.5531], ["Ga", 0.666, 0.6666, 0.5526], ["Ga", 0.8329, 0.9989, 0.553], ["Ga", 0.6655, 0.1653, 0.5533], ["Ga", 0.8322, 0.4985, 0.553], ["Ga", 0.0007, 0.834, 0.553], ["Ga", 0.9991, 0.3334, 0.5529], ["N", 0.0, 0.5, 0.5391], ["N", 0.1667, 0.8333, 0.5391], ["N", 0.0, 0.0, 0.5391], ["N", 0.1667, 0.3333, 0.5391], ["N", 0.3333, 0.6667, 0.5391], ["N", 0.3333, 0.1667, 0.5391], ["N", 0.5, 0.5, 0.5391], ["N", 0.6667, 0.8333, 0.5391], ["N", 0.5, 0.0, 0.5391], ["N", 0.6667, 0.3333, 0.5391], ["N", 0.8333, 0.6667, 0.5391], ["N", 0.8333, 0.1667, 0.5391], ["Ga", 0.0, 0.5, 0.4966], ["Ga", 0.1667, 0.8333, 0.4966], ["Ga", 0.0, 0.0, 0.4966], ["Ga", 0.1667, 0.3333, 0.4966], ["Ga", 0.3333, 0.6667, 0.4966], ["Ga", 0.3333, 0.1667, 0.4966], ["Ga", 0.5, 0.5, 0.4966], ["Ga", 0.6667, 0.8333, 0.4966], ["Ga", 0.5, 0.0, 0.4966], ["Ga", 0.6667, 0.3333, 0.4966], ["Ga", 0.8333, 0.6667, 0.4966], ["Ga", 0.8333, 0.1667, 0.4966], ["N", 0.1667, 0.6667, 0.4827], ["N", 0.3333, 1.0, 0.4827], ["N", 0.1667, 0.1667, 0.4827], ["N", 0.3333, 0.5, 0.4827], ["N", 0.5, 0.8333, 0.4827], ["N", 0.5, 0.3333, 0.4827], ["N", 0.6667, 0.6667, 0.4827], ["N", 0.8333, 1.0, 0.4827], ["N", 0.6667, 0.1667, 0.4827], ["N", 0.8333, 0.5, 0.4827], ["N", 0.0, 0.8333, 0.4827], ["N", 1.0, 0.3333, 0.4827], ["Ga", 0.1667, 0.6667, 0.4402], ["Ga", 0.3333, 1.0, 0.4402], ["Ga", 0.1667, 0.1667, 0.4402], ["Ga", 0.3333, 0.5, 0.4402], ["Ga", 0.5, 0.8333, 0.4402], ["Ga", 0.5, 0.3333, 0.4402], ["Ga", 0.6667, 0.6667, 0.4402], ["Ga", 0.8333, 1.0, 0.4402], ["Ga", 0.6667, 0.1667, 0.4402], ["Ga", 0.8333, 0.5, 0.4402], ["Ga", 0.0, 0.8333, 0.4402], ["Ga", 1.0, 0.3333, 0.4402], ["N", 0.0, 0.5, 0.4263], ["N", 0.1667, 0.8333, 0.4263], ["N", 0.0, 0.0, 0.4263], ["N", 0.1667, 0.3333, 0.4263], ["N", 0.3333, 0.6667, 0.4263], ["N", 0.3333, 0.1667, 0.4263], ["N", 0.5, 0.5, 0.4263], ["N", 0.6667, 0.8333, 0.4263], ["N", 0.5, 0.0, 0.4263], ["N", 0.6667, 0.3333, 0.4263], ["N", 0.8333, 0.6667, 0.4263], ["N", 0.8333, 0.1667, 0.4263], ["Ga", 0.0, 0.5, 0.3838], ["Ga", 0.1667, 0.8333, 0.3838], ["Ga", 0.0, 0.0, 0.3838], ["Ga", 0.1667, 0.3333, 0.3838], ["Ga", 0.3333, 0.6667, 0.3838], ["Ga", 0.3333, 0.1667, 0.3838], ["Ga", 0.5, 0.5, 0.3838], ["Ga", 0.6667, 0.8333, 0.3838], ["Ga", 0.5, 0.0, 0.3838], ["Ga", 0.6667, 0.3333, 0.3838], ["Ga", 0.8333, 0.6667, 0.3838], ["Ga", 0.8333, 0.1667, 0.3838], ["N", 0.1667, 0.6667, 0.3699], ["N", 0.3333, 1.0, 0.3699], ["N", 0.1667, 0.1667, 0.3699], ["N", 0.3333, 0.5, 0.3699], ["N", 0.5, 0.8333, 0.3699], ["N", 0.5, 0.3333, 0.3699], ["N", 0.6667, 0.6667, 0.3699], ["N", 0.8333, 1.0, 0.3699], ["N", 0.6667, 0.1667, 0.3699], ["N", 0.8333, 0.5, 0.3699], ["N", 0.0, 0.8333, 0.3699], ["N", 1.0, 0.3333, 0.3699], ["H", 0.3333, 1.0, 0.3477], ["H", 0.1667, 0.1667, 0.3477], ["H", 0.3333, 0.5, 0.3477], ["H", 0.5, 0.8333, 0.3477], ["H", 0.6667, 0.6667, 0.3477], ["H", 0.6667, 0.1667, 0.3477], ["H", 0.8333, 0.5, 0.3477], ["H", 0.0, 0.8333, 0.3477], ["H", 1.0, 0.3333, 0.3477], ["Ga", 0.0036, 0.5077, 0.9992], ["Ga", 0.1741, 0.839, 1.0], ["Ga", 0.0001, 0.0026, 0.0003], ["Ga", 0.1683, 0.3438, 0.0028], ["Ga", 0.3374, 0.6704, 0.9966], ["Ga", 0.3367, 0.1715, 0.0005], ["Ga", 0.5011, 0.5067, 0.9984], ["Ga", 0.6691, 0.8395, 0.9995], ["Ga", 0.5055, 0.0074, 0.0], ["Ga", 0.6694, 0.3387, 0.0003], ["Ga", 0.8366, 0.6715, 0.0003], ["Ga", 0.8374, 0.1746, 0.0014], ["N", 0.1727, 0.6712, 0.013], ["N", 0.3379, 0.0052, 0.0145], ["N", 0.1677, 0.1718, 0.0128], ["N", 0.3375, 0.5088, 0.0147], ["N", 0.5015, 0.8376, 0.0125], ["N", 0.5027, 0.3398, 0.0131], ["N", 0.67, 0.6725, 0.0132], ["N", 0.8343, 0.0056, 0.014], ["N", 0.6692, 0.1727, 0.0143], ["N", 0.8359, 0.5054, 0.0139], ["N", 0.0056, 0.8367, 0.0136], ["N", 0.9997, 0.3407, 0.0152], ["Ga", 0.1682, 0.6669, 0.0557], ["Ga", 0.334, 0.0003, 0.0565], ["Ga", 0.1668, 0.1672, 0.0562], ["Ga", 0.3348, 0.5024, 0.0564], ["Ga", 0.4995, 0.8331, 0.0556], ["Ga", 0.5006, 0.3348, 0.0559], ["Ga", 0.6668, 0.6671, 0.0559], ["Ga", 0.833, 0.0004, 0.0564], ["Ga", 0.6667, 0.1673, 0.0566], ["Ga", 0.8341, 0.5007, 0.0563], ["Ga", 0.001, 0.8333, 0.0562], ["Ga", 0.9997, 0.3345, 0.057], ["N", 0.0, 0.5, 0.0703], ["N", 0.1667, 0.8333, 0.0703], ["N", 0.0, 0.0, 0.0703], ["N", 0.1667, 0.3333, 0.0703], ["N", 0.3333, 0.6667, 0.0703], ["N", 0.3333, 0.1667, 0.0703], ["N", 0.5, 0.5, 0.0703], ["N", 0.6667, 0.8333, 0.0703], ["N", 0.5, 0.0, 0.0703], ["N", 0.6667, 0.3333, 0.0703], ["N", 0.8333, 0.6667, 0.0703], ["N", 0.8333, 0.1667, 0.0703], ["Ga", 0.0, 0.5, 0.1128], ["Ga", 0.1667, 0.8333, 0.1128], ["Ga", 0.0, 0.0, 0.1128], ["Ga", 0.1667, 0.3333, 0.1128], ["Ga", 0.3333, 0.6667, 0.1128], ["Ga", 0.3333, 0.1667, 0.1128], ["Ga", 0.5, 0.5, 0.1128], ["Ga", 0.6667, 0.8333, 0.1128], ["Ga", 0.5, 0.0, 0.1128], ["Ga", 0.6667, 0.3333, 0.1128], ["Ga", 0.8333, 0.6667, 0.1128], ["Ga", 0.8333, 0.1667, 0.1128], ["N", 0.1667, 0.6667, 0.1267], ["N", 0.3333, 1.0, 0.1267], ["N", 0.1667, 0.1667, 0.1267], ["N", 0.3333, 0.5, 0.1267], ["N", 0.5, 0.8333, 0.1267], ["N", 0.5, 0.3333, 0.1267], ["N", 0.6667, 0.6667, 0.1267], ["N", 0.8333, 1.0, 0.1267], ["N", 0.6667, 0.1667, 0.1267], ["N", 0.8333, 0.5, 0.1267], ["N", 0.0, 0.8333, 0.1267], ["N", 1.0, 0.3333, 0.1267], ["Ga", 0.1667, 0.6667, 0.1692], ["Ga", 0.3333, 1.0, 0.1692], ["Ga", 0.1667, 0.1667, 0.1692], ["Ga", 0.3333, 0.5, 0.1692], ["Ga", 0.5, 0.8333, 0.1692], ["Ga", 0.5, 0.3333, 0.1692], ["Ga", 0.6667, 0.6667, 0.1692], ["Ga", 0.8333, 1.0, 0.1692], ["Ga", 0.6667, 0.1667, 0.1692], ["Ga", 0.8333, 0.5, 0.1692], ["Ga", 0.0, 0.8333, 0.1692], ["Ga", 1.0, 0.3333, 0.1692], ["N", 0.0, 0.5, 0.1831], ["N", 0.1667, 0.8333, 0.1831], ["N", 0.0, 0.0, 0.1831], ["N", 0.1667, 0.3333, 0.1831], ["N", 0.3333, 0.6667, 0.1831], ["N", 0.3333, 0.1667, 0.1831], ["N", 0.5, 0.5, 0.1831], ["N", 0.6667, 0.8333, 0.1831], ["N", 0.5, 0.0, 0.1831], ["N", 0.6667, 0.3333, 0.1831], ["N", 0.8333, 0.6667, 0.1831], ["N", 0.8333, 0.1667, 0.1831], ["Ga", 0.0, 0.5, 0.2256], ["Ga", 0.1667, 0.8333, 0.2256], ["Ga", 0.0, 0.0, 0.2256], ["Ga", 0.1667, 0.3333, 0.2256], ["Ga", 0.3333, 0.6667, 0.2256], ["Ga", 0.3333, 0.1667, 0.2256], ["Ga", 0.5, 0.5, 0.2256], ["Ga", 0.6667, 0.8333, 0.2256], ["Ga", 0.5, 0.0, 0.2256], ["Ga", 0.6667, 0.3333, 0.2256], ["Ga", 0.8333, 0.6667, 0.2256], ["Ga", 0.8333, 0.1667, 0.2256], ["N", 0.1667, 0.6667, 0.2395], ["N", 0.3333, 1.0, 0.2395], ["N", 0.1667, 0.1667, 0.2395], ["N", 0.3333, 0.5, 0.2395], ["N", 0.5, 0.8333, 0.2395], ["N", 0.5, 0.3333, 0.2395], ["N", 0.6667, 0.6667, 0.2395], ["N", 0.8333, 1.0, 0.2395], ["N", 0.6667, 0.1667, 0.2395], ["N", 0.8333, 0.5, 0.2395], ["N", 0.0, 0.8333, 0.2395], ["N", 1.0, 0.3333, 0.2395], ["H", 0.3333, 1.0, 0.2617], ["H", 0.1667, 0.1667, 0.2617], ["H", 0.3333, 0.5, 0.2617], ["H", 0.5, 0.8333, 0.2617], ["H", 0.6667, 0.6667, 0.2617], ["H", 0.6667, 0.1667, 0.2617], ["H", 0.8333, 0.5, 0.2617], ["H", 0.0, 0.8333, 0.2617], ["H", 1.0, 0.3333, 0.2617], ["O", 0.9736, 0.5016, 0.6505], ["O", 0.1479, 0.5267, 0.9148], ["Ti", 0.9379, 0.6307, 0.6796], ["O", 0.0197, 0.698, 0.9108], ["Ti", 0.0221, 0.3816, 0.9367], ["O", 0.9617, 0.9952, 0.7414], ["O", 0.4767, 0.5013, 0.7969], ["Nb", 0.8859, 0.341, 0.8036], ["O", 0.6584, 0.7024, 0.9155], ["O", 0.6081, 0.2788, 0.6478], ["Ti", 0.5178, 0.7435, 0.9292], ["N", 0.5796, 0.2164, 0.7111], ["O", 0.5509, 0.523, 0.8608], ["O", 0.9308, 0.2272, 0.7794], ["Ti", 0.0118, 0.1183, 0.7703], ["O", 0.4092, 0.5858, 0.9065], ["O", 0.8459, 0.3551, 0.9171], ["O", 0.3135, 0.8717, 0.7481], ["N", 0.0088, 0.5351, 0.9577], ["Nb", 0.975, 0.1528, 0.6722], ["Nb", 0.1158, 0.4709, 0.6739], ["O", 0.958, 0.959, 0.9621], ["O", 0.3462, 0.0195, 0.858], ["O", 0.2091, 0.0364, 0.9101], ["Ti", 0.2111, 0.2079, 0.9009], ["O", 0.6187, 0.025, 0.8558], ["Nb", 0.3283, 0.309, 0.7879], ["O", 0.02, 0.7572, 0.7726], ["O", 0.4767, 0.4824, 0.7284], ["Ti", 0.4785, 0.1667, 0.6728], ["O", 0.6994, 0.4924, 0.9091], ["O", 0.8274, 0.6649, 0.9585], ["O", 0.4724, 0.7001, 0.8226], ["N", 0.5222, 0.1196, 0.9095], ["Ti", 0.6702, 0.638, 0.668], ["O", 0.1566, 0.393, 0.9648], ["O", 0.8855, 0.9653, 0.7951], ["Ti", 0.8158, 0.5028, 0.9376], ["O", 0.9862, 0.35, 0.837], ["N", 0.4118, 0.2286, 0.8123], ["Ti", 0.2849, 0.3143, 0.7139], ["O", 0.4252, 0.2988, 0.6941], ["O", 0.2166, 0.8508, 0.9598], ["N", 0.7752, 0.6799, 0.8118], ["Ti", 0.3153, 0.4575, 0.9372], ["O", 0.4037, 0.651, 0.7571], ["Nb", 0.7055, 0.1746, 0.9314], ["N", 0.4622, 0.5117, 0.9592], ["O", 0.9943, 0.3059, 0.6966], ["Ti", 0.3298, 0.8346, 0.6714], ["O", 0.6602, 0.8059, 0.6498], ["Ti", 0.25, 0.0613, 0.8295], ["Ti", 0.1992, 0.8009, 0.7787], ["Ti", 0.3435, 0.5998, 0.7956], ["O", 0.7729, 0.0903, 0.907], ["O", 0.2259, 0.6686, 0.7966], ["O", 0.0686, 0.6101, 0.6978], ["Ti", 0.1576, 0.6822, 0.9328], ["O", 0.3096, 0.1247, 0.6495], ["O", 0.9044, 0.0735, 0.8498], ["Nb", 0.8799, 0.8712, 0.8283], ["O", 0.6944, 0.3522, 0.9596], ["N", 0.1394, 0.1449, 0.8043], ["O", 0.2738, 0.4752, 0.7022], ["Ti", 0.7322, 0.9777, 0.872], ["N", 0.6418, 0.734, 0.7035], ["O", 0.9828, 0.823, 0.6956], ["N", 0.0495, 0.9014, 0.8485], ["O", 0.8342, 0.1347, 0.6478], ["Ti", 0.3559, 0.0196, 0.9398], ["O", 0.686, 0.4282, 0.7618], ["Ti", 0.1708, 0.9909, 0.6754], ["O", 0.5402, 0.1011, 0.7681], ["O", 0.1578, 0.8342, 0.6517], ["O", 0.6094, 0.9838, 0.7185], ["O", 0.1925, 0.263, 0.752], ["O", 0.2229, 0.4073, 0.8077], ["O", 0.3037, 0.8521, 0.9083], ["O", 0.551, 0.8641, 0.8988], ["Nb", 0.0574, 0.8722, 0.891], ["O", 0.5231, 0.5148, 0.6491], ["Nb", 0.4552, 0.9765, 0.8825], ["O", 0.0258, 0.0262, 0.6495], ["Nb", 0.0853, 0.2371, 0.8348], ["N", 0.1219, 0.3389, 0.6489], ["O", 0.8325, 0.6733, 0.6475], ["Ti", 0.5565, 0.2539, 0.7849], ["N", 0.9152, 0.894, 0.9034], ["Ti", 0.8371, 0.6263, 0.7773], ["O", 0.2686, 0.6481, 0.6507], ["O", 0.1518, 0.1541, 0.6953], ["Nb", 0.479, 0.027, 0.7299], ["Ti", 0.553, 0.5212, 0.9], ["O", 0.7115, 0.8141, 0.8513], ["O", 0.527, 0.0374, 0.9594], ["Ti", 0.587, 0.6233, 0.8279], ["Ti", 0.8551, 0.8412, 0.7195], ["O", 0.4249, 0.7655, 0.696], ["O", 0.6715, 0.8426, 0.9583], ["N", 0.2035, 0.2244, 0.8607], ["N", 0.4823, 0.973, 0.6535], ["O", 0.4266, 0.2672, 0.7573], ["O", 0.924, 0.5079, 0.7892], ["O", 0.7915, 0.7072, 0.7476], ["N", 0.7457, 0.5339, 0.6961], ["O", 0.6989, 0.2712, 0.8111], ["N", 0.3191, 0.9846, 0.6959], ["Ti", 0.442, 0.6294, 0.7205], ["Ti", 0.8258, 0.825, 0.9404], ["O", 0.8438, 0.2037, 0.9612], ["O", 0.8327, 0.9877, 0.6945], ["O", 0.3817, 0.3474, 0.9115], ["O", 0.1085, 0.2704, 0.9178], ["Ti", 0.6339, 0.8825, 0.6854], ["Nb", 0.6018, 0.398, 0.7214], ["O", 0.3484, 0.6864, 0.9546], ["O", 0.2526, 0.9469, 0.8032], ["O", 0.3417, 0.1441, 0.9609]]}, "structure_after_r2scan": {"lattice_angstrom": [[9.567, 5.524, 0.0], [-9.567, 5.524, 0.0], [0.0, 0.0, 46.041]], "sites_fractional": [["Ga", 0.9913, 0.4949, 0.61], ["Ga", 0.1637, 0.8304, 0.6102], ["Ga", 0.9986, 0.9984, 0.6095], ["Ga", 0.1607, 0.3303, 0.6095], ["Ga", 0.3231, 0.6599, 0.6113], ["Ga", 0.3276, 0.1601, 0.6095], ["Ga", 0.4974, 0.4964, 0.6092], ["Ga", 0.6631, 0.8274, 0.6097], ["Ga", 0.4974, 0.9944, 0.6117], ["Ga", 0.658, 0.3246, 0.6097], ["Ga", 0.8315, 0.6641, 0.6072], ["Ga", 0.8296, 0.1612, 0.6083], ["N", 0.159, 0.6624, 0.5958], ["N", 0.3314, 0.9951, 0.5958], ["N", 0.1648, 0.1659, 0.5954], ["N", 0.3303, 0.498, 0.5966], ["N", 0.4942, 0.8257, 0.5969], ["N", 0.4929, 0.3282, 0.5957], ["N", 0.6638, 0.663, 0.5948], ["N", 0.8299, 0.9934, 0.5954], ["N", 0.6622, 0.1597, 0.5958], ["N", 0.8249, 0.4928, 0.5957], ["N", 0.9996, 0.8324, 0.5956], ["N", 0.9937, 0.3308, 0.595], ["Ga", 0.1658, 0.6664, 0.5535], ["Ga", 0.3335, 0.9993, 0.5535], ["Ga", 0.1669, 0.167, 0.5532], ["Ga", 0.333, 0.5002, 0.5537], ["Ga", 0.499, 0.8324, 0.554], ["Ga", 0.4989, 0.3326, 0.5532], ["Ga", 0.6661, 0.6665, 0.5528], ["Ga", 0.833, 0.9989, 0.5531], ["Ga", 0.6657, 0.1653, 0.5534], ["Ga", 0.8323, 0.4984, 0.5531], ["Ga", 0.0009, 0.8339, 0.5531], ["Ga", 0.9992, 0.3333, 0.553], ["N", 0.0, 0.5, 0.5391], ["N", 0.1667, 0.8333, 0.5391], ["N", 0.0, 0.0, 0.5391], ["N", 0.1667, 0.3333, 0.5391], ["N", 0.3333, 0.6667, 0.5391], ["N", 0.3333, 0.1667, 0.5391], ["N", 0.5, 0.5, 0.5391], ["N", 0.6667, 0.8333, 0.5391], ["N", 0.5, 0.0, 0.5391], ["N", 0.6667, 0.3333, 0.5391], ["N", 0.8333, 0.6667, 0.5391], ["N", 0.8333, 0.1667, 0.5391], ["Ga", 0.0, 0.5, 0.4966], ["Ga", 0.1667, 0.8333, 0.4966], ["Ga", 0.0, 0.0, 0.4966], ["Ga", 0.1667, 0.3333, 0.4966], ["Ga", 0.3333, 0.6667, 0.4966], ["Ga", 0.3333, 0.1667, 0.4966], ["Ga", 0.5, 0.5, 0.4966], ["Ga", 0.6667, 0.8333, 0.4966], ["Ga", 0.5, 0.0, 0.4966], ["Ga", 0.6667, 0.3333, 0.4966], ["Ga", 0.8333, 0.6667, 0.4966], ["Ga", 0.8333, 0.1667, 0.4966], ["N", 0.1667, 0.6667, 0.4827], ["N", 0.3333, 1.0, 0.4827], ["N", 0.1667, 0.1667, 0.4827], ["N", 0.3333, 0.5, 0.4827], ["N", 0.5, 0.8333, 0.4827], ["N", 0.5, 0.3333, 0.4827], ["N", 0.6667, 0.6667, 0.4827], ["N", 0.8333, 1.0, 0.4827], ["N", 0.6667, 0.1667, 0.4827], ["N", 0.8333, 0.5, 0.4827], ["N", 0.0, 0.8333, 0.4827], ["N", 1.0, 0.3333, 0.4827], ["Ga", 0.1667, 0.6667, 0.4402], ["Ga", 0.3333, 1.0, 0.4402], ["Ga", 0.1667, 0.1667, 0.4402], ["Ga", 0.3333, 0.5, 0.4402], ["Ga", 0.5, 0.8333, 0.4402], ["Ga", 0.5, 0.3333, 0.4402], ["Ga", 0.6667, 0.6667, 0.4402], ["Ga", 0.8333, 1.0, 0.4402], ["Ga", 0.6667, 0.1667, 0.4402], ["Ga", 0.8333, 0.5, 0.4402], ["Ga", 0.0, 0.8333, 0.4402], ["Ga", 1.0, 0.3333, 0.4402], ["N", 0.0, 0.5, 0.4263], ["N", 0.1667, 0.8333, 0.4263], ["N", 0.0, 0.0, 0.4263], ["N", 0.1667, 0.3333, 0.4263], ["N", 0.3333, 0.6667, 0.4263], ["N", 0.3333, 0.1667, 0.4263], ["N", 0.5, 0.5, 0.4263], ["N", 0.6667, 0.8333, 0.4263], ["N", 0.5, 0.0, 0.4263], ["N", 0.6667, 0.3333, 0.4263], ["N", 0.8333, 0.6667, 0.4263], ["N", 0.8333, 0.1667, 0.4263], ["Ga", 0.0, 0.5, 0.3838], ["Ga", 0.1667, 0.8333, 0.3838], ["Ga", 0.0, 0.0, 0.3838], ["Ga", 0.1667, 0.3333, 0.3838], ["Ga", 0.3333, 0.6667, 0.3838], ["Ga", 0.3333, 0.1667, 0.3838], ["Ga", 0.5, 0.5, 0.3838], ["Ga", 0.6667, 0.8333, 0.3838], ["Ga", 0.5, 0.0, 0.3838], ["Ga", 0.6667, 0.3333, 0.3838], ["Ga", 0.8333, 0.6667, 0.3838], ["Ga", 0.8333, 0.1667, 0.3838], ["N", 0.1667, 0.6667, 0.3699], ["N", 0.3333, 1.0, 0.3699], ["N", 0.1667, 0.1667, 0.3699], ["N", 0.3333, 0.5, 0.3699], ["N", 0.5, 0.8333, 0.3699], ["N", 0.5, 0.3333, 0.3699], ["N", 0.6667, 0.6667, 0.3699], ["N", 0.8333, 1.0, 0.3699], ["N", 0.6667, 0.1667, 0.3699], ["N", 0.8333, 0.5, 0.3699], ["N", 0.0, 0.8333, 0.3699], ["N", 1.0, 0.3333, 0.3699], ["H", 0.3333, 1.0, 0.3477], ["H", 0.1667, 0.1667, 0.3477], ["H", 0.3333, 0.5, 0.3477], ["H", 0.5, 0.8333, 0.3477], ["H", 0.6667, 0.6667, 0.3477], ["H", 0.6667, 0.1667, 0.3477], ["H", 0.8333, 0.5, 0.3477], ["H", 0.0, 0.8333, 0.3477], ["H", 1.0, 0.3333, 0.3477], ["Ga", 0.006, 0.507, 1.0], ["Ga", 0.176, 0.8382, 0.9998], ["Ga", 0.0018, 0.0011, 0.0001], ["Ga", 0.171, 0.342, 0.0026], ["Ga", 0.3401, 0.6713, 0.9969], ["Ga", 0.3388, 0.1696, 0.9999], ["Ga", 0.5013, 0.5058, 0.9972], ["Ga", 0.6717, 0.8381, 0.9994], ["Ga", 0.5084, 0.0069, 0.0002], ["Ga", 0.6723, 0.3383, 0.9994], ["Ga", 0.8384, 0.6697, 0.0001], ["Ga", 0.8392, 0.1732, 0.0014], ["N", 0.1752, 0.6715, 0.0133], ["N", 0.3401, 0.0043, 0.0144], ["N", 0.1702, 0.1701, 0.0127], ["N", 0.3387, 0.5084, 0.0145], ["N", 0.5047, 0.8374, 0.0127], ["N", 0.5047, 0.3392, 0.0124], ["N", 0.6714, 0.6705, 0.013], ["N", 0.8364, 0.0045, 0.014], ["N", 0.6719, 0.173, 0.0143], ["N", 0.8377, 0.5043, 0.0139], ["N", 0.0072, 0.8355, 0.0135], ["N", 0.0026, 0.3395, 0.0152], ["Ga", 0.1685, 0.6672, 0.0558], ["Ga", 0.3342, 0.0003, 0.0564], ["Ga", 0.1672, 0.1669, 0.0561], ["Ga", 0.335, 0.5024, 0.0563], ["Ga", 0.5, 0.8332, 0.0556], ["Ga", 0.5009, 0.3349, 0.0555], ["Ga", 0.6668, 0.6667, 0.0557], ["Ga", 0.8332, 0.0002, 0.0564], ["Ga", 0.6671, 0.1676, 0.0565], ["Ga", 0.8339, 0.5005, 0.0563], ["Ga", 0.001, 0.8331, 0.0561], ["Ga", 1.0, 0.3344, 0.057], ["N", 0.0, 0.5, 0.0703], ["N", 0.1667, 0.8333, 0.0703], ["N", 0.0, 0.0, 0.0703], ["N", 0.1667, 0.3333, 0.0703], ["N", 0.3333, 0.6667, 0.0703], ["N", 0.3333, 0.1667, 0.0703], ["N", 0.5, 0.5, 0.0703], ["N", 0.6667, 0.8333, 0.0703], ["N", 0.5, 0.0, 0.0703], ["N", 0.6667, 0.3333, 0.0703], ["N", 0.8333, 0.6667, 0.0703], ["N", 0.8333, 0.1667, 0.0703], ["Ga", 0.0, 0.5, 0.1128], ["Ga", 0.1667, 0.8333, 0.1128], ["Ga", 0.0, 0.0, 0.1128], ["Ga", 0.1667, 0.3333, 0.1128], ["Ga", 0.3333, 0.6667, 0.1128], ["Ga", 0.3333, 0.1667, 0.1128], ["Ga", 0.5, 0.5, 0.1128], ["Ga", 0.6667, 0.8333, 0.1128], ["Ga", 0.5, 0.0, 0.1128], ["Ga", 0.6667, 0.3333, 0.1128], ["Ga", 0.8333, 0.6667, 0.1128], ["Ga", 0.8333, 0.1667, 0.1128], ["N", 0.1667, 0.6667, 0.1267], ["N", 0.3333, 1.0, 0.1267], ["N", 0.1667, 0.1667, 0.1267], ["N", 0.3333, 0.5, 0.1267], ["N", 0.5, 0.8333, 0.1267], ["N", 0.5, 0.3333, 0.1267], ["N", 0.6667, 0.6667, 0.1267], ["N", 0.8333, 1.0, 0.1267], ["N", 0.6667, 0.1667, 0.1267], ["N", 0.8333, 0.5, 0.1267], ["N", 0.0, 0.8333, 0.1267], ["N", 1.0, 0.3333, 0.1267], ["Ga", 0.1667, 0.6667, 0.1692], ["Ga", 0.3333, 1.0, 0.1692], ["Ga", 0.1667, 0.1667, 0.1692], ["Ga", 0.3333, 0.5, 0.1692], ["Ga", 0.5, 0.8333, 0.1692], ["Ga", 0.5, 0.3333, 0.1692], ["Ga", 0.6667, 0.6667, 0.1692], ["Ga", 0.8333, 1.0, 0.1692], ["Ga", 0.6667, 0.1667, 0.1692], ["Ga", 0.8333, 0.5, 0.1692], ["Ga", 0.0, 0.8333, 0.1692], ["Ga", 1.0, 0.3333, 0.1692], ["N", 0.0, 0.5, 0.1831], ["N", 0.1667, 0.8333, 0.1831], ["N", 0.0, 0.0, 0.1831], ["N", 0.1667, 0.3333, 0.1831], ["N", 0.3333, 0.6667, 0.1831], ["N", 0.3333, 0.1667, 0.1831], ["N", 0.5, 0.5, 0.1831], ["N", 0.6667, 0.8333, 0.1831], ["N", 0.5, 0.0, 0.1831], ["N", 0.6667, 0.3333, 0.1831], ["N", 0.8333, 0.6667, 0.1831], ["N", 0.8333, 0.1667, 0.1831], ["Ga", 0.0, 0.5, 0.2256], ["Ga", 0.1667, 0.8333, 0.2256], ["Ga", 0.0, 0.0, 0.2256], ["Ga", 0.1667, 0.3333, 0.2256], ["Ga", 0.3333, 0.6667, 0.2256], ["Ga", 0.3333, 0.1667, 0.2256], ["Ga", 0.5, 0.5, 0.2256], ["Ga", 0.6667, 0.8333, 0.2256], ["Ga", 0.5, 0.0, 0.2256], ["Ga", 0.6667, 0.3333, 0.2256], ["Ga", 0.8333, 0.6667, 0.2256], ["Ga", 0.8333, 0.1667, 0.2256], ["N", 0.1667, 0.6667, 0.2395], ["N", 0.3333, 1.0, 0.2395], ["N", 0.1667, 0.1667, 0.2395], ["N", 0.3333, 0.5, 0.2395], ["N", 0.5, 0.8333, 0.2395], ["N", 0.5, 0.3333, 0.2395], ["N", 0.6667, 0.6667, 0.2395], ["N", 0.8333, 1.0, 0.2395], ["N", 0.6667, 0.1667, 0.2395], ["N", 0.8333, 0.5, 0.2395], ["N", 0.0, 0.8333, 0.2395], ["N", 1.0, 0.3333, 0.2395], ["H", 0.3333, 1.0, 0.2617], ["H", 0.1667, 0.1667, 0.2617], ["H", 0.3333, 0.5, 0.2617], ["H", 0.5, 0.8333, 0.2617], ["H", 0.6667, 0.6667, 0.2617], ["H", 0.6667, 0.1667, 0.2617], ["H", 0.8333, 0.5, 0.2617], ["H", 0.0, 0.8333, 0.2617], ["H", 1.0, 0.3333, 0.2617], ["O", 0.9768, 0.498, 0.6505], ["O", 0.1616, 0.5184, 0.9171], ["Ti", 0.9401, 0.6263, 0.6796], ["O", 0.0248, 0.6808, 0.9113], ["Ti", 0.025, 0.3803, 0.9394], ["O", 0.9744, 0.9901, 0.7413], ["O", 0.4923, 0.4933, 0.7965], ["Nb", 0.9025, 0.3377, 0.8048], ["O", 0.6634, 0.6946, 0.9157], ["O", 0.6109, 0.28, 0.6479], ["Ti", 0.5187, 0.7276, 0.9306], ["N", 0.5868, 0.2116, 0.7109], ["O", 0.5605, 0.5151, 0.8599], ["O", 0.9509, 0.2262, 0.7808], ["Ti", 0.0229, 0.1101, 0.7709], ["O", 0.4122, 0.5741, 0.9057], ["O", 0.8545, 0.3503, 0.917], ["O", 0.3249, 0.8635, 0.7478], ["N", 0.0154, 0.5275, 0.9585], ["Nb", 0.9775, 0.1475, 0.6724], ["Nb", 0.1159, 0.4657, 0.6748], ["O", 0.9606, 0.9542, 0.962], ["O", 0.3541, 0.0021, 0.8576], ["O", 0.2192, 0.0228, 0.9098], ["Ti", 0.2324, 0.1965, 0.8999], ["O", 0.6269, 0.0113, 0.8559], ["Nb", 0.3431, 0.3025, 0.7878], ["O", 0.0306, 0.7468, 0.7703], ["O", 0.4839, 0.4776, 0.7283], ["Ti", 0.4829, 0.1623, 0.6726], ["O", 0.7113, 0.4896, 0.9079], ["O", 0.8333, 0.6598, 0.9585], ["O", 0.4894, 0.6981, 0.821], ["N", 0.5278, 0.1102, 0.909], ["Ti", 0.6742, 0.6333, 0.6681], ["O", 0.1595, 0.3756, 0.964], ["O", 0.8994, 0.9598, 0.7954], ["Ti", 0.8267, 0.5008, 0.9364], ["O", 0.0013, 0.3409, 0.8382], ["N", 0.4262, 0.2211, 0.8124], ["Ti", 0.2887, 0.3092, 0.7135], ["O", 0.4289, 0.2913, 0.695], ["O", 0.2184, 0.8465, 0.9598], ["N", 0.789, 0.6755, 0.8119], ["Ti", 0.3152, 0.4377, 0.9342], ["O", 0.4104, 0.6426, 0.7569], ["Nb", 0.71, 0.1701, 0.931], ["N", 0.4608, 0.5156, 0.9582], ["O", 0.999, 0.3031, 0.6972], ["Ti", 0.3338, 0.831, 0.6715], ["O", 0.6634, 0.8029, 0.65], ["Ti", 0.2648, 0.0547, 0.8294], ["Ti", 0.2086, 0.7921, 0.7781], ["Ti", 0.3544, 0.594, 0.7956], ["O", 0.777, 0.0823, 0.9075], ["O", 0.2363, 0.6614, 0.797], ["O", 0.0738, 0.6086, 0.6977], ["Ti", 0.1749, 0.6803, 0.9329], ["O", 0.3133, 0.1229, 0.6498], ["O", 0.9165, 0.0624, 0.8506], ["Nb", 0.8927, 0.8664, 0.8292], ["O", 0.7026, 0.3513, 0.959], ["N", 0.1534, 0.1375, 0.8043], ["O", 0.2799, 0.4723, 0.7022], ["Ti", 0.7439, 0.9689, 0.8722], ["N", 0.6484, 0.729, 0.7039], ["O", 0.9859, 0.8174, 0.6954], ["N", 0.0601, 0.8919, 0.8489], ["O", 0.8391, 0.1349, 0.648], ["Ti", 0.3617, 0.0137, 0.9401], ["O", 0.7018, 0.4234, 0.7614], ["Ti", 0.1767, 0.9881, 0.676], ["O", 0.5507, 0.0938, 0.7682], ["O", 0.1628, 0.8329, 0.6517], ["O", 0.6204, 0.9826, 0.7183], ["O", 0.2081, 0.2578, 0.7522], ["O", 0.24, 0.4014, 0.8085], ["O", 0.3064, 0.839, 0.9082], ["O", 0.5532, 0.8512, 0.8998], ["Nb", 0.0661, 0.8562, 0.8912], ["O", 0.5256, 0.5118, 0.6494], ["Nb", 0.4649, 0.9633, 0.8826], ["O", 0.0255, 0.0234, 0.6492], ["Nb", 0.1014, 0.231, 0.8347], ["N", 0.1267, 0.3375, 0.6493], ["O", 0.8357, 0.6694, 0.6475], ["Ti", 0.573, 0.2482, 0.7856], ["N", 0.9245, 0.8786, 0.9035], ["Ti", 0.8476, 0.6196, 0.7769], ["O", 0.2733, 0.6489, 0.6509], ["O", 0.1539, 0.1501, 0.6949], ["Nb", 0.4887, 0.0235, 0.7302], ["Ti", 0.5633, 0.5165, 0.8989], ["O", 0.7216, 0.8051, 0.8518], ["O", 0.5307, 0.0351, 0.9598], ["Ti", 0.6011, 0.6179, 0.8269], ["Ti", 0.8617, 0.8355, 0.72], ["O", 0.4333, 0.7637, 0.696], ["O", 0.6739, 0.8336, 0.9586], ["N", 0.2212, 0.2139, 0.8597], ["N", 0.4806, 0.9741, 0.6531], ["O", 0.4451, 0.2644, 0.7579], ["O", 0.9375, 0.5046, 0.7914], ["O", 0.7977, 0.7014, 0.7481], ["N", 0.7497, 0.5298, 0.6959], ["O", 0.7141, 0.2612, 0.8113], ["N", 0.3211, 0.9814, 0.6966], ["Ti", 0.447, 0.6234, 0.7202], ["Ti", 0.8311, 0.818, 0.9403], ["O", 0.8484, 0.199, 0.9613], ["O", 0.8404, 0.9833, 0.6948], ["O", 0.4019, 0.3409, 0.9112], ["O", 0.134, 0.2599, 0.9169], ["Ti", 0.6405, 0.8764, 0.6861], ["Nb", 0.6069, 0.3923, 0.7221], ["O", 0.354, 0.6966, 0.9552], ["O", 0.2571, 0.9383, 0.8022], ["O", 0.3455, 0.1397, 0.9604]]}, "definitions": "The barrier for holes is the channel's valence edge less the insulator's, and that for electrons is the insulator's conduction edge less the channel's. By our own rule, the glass's valence edge passes over one filled level for every 20 anions, which in oxides usually puts it 0.2 to 0.7 eV under the highest, and with nitrogen can put it further. Its conduction edge passes over up to as many empty levels that are spread over fewer than ten atoms.", "run_times": ["r²SCAN and HSE06 on the channel's crystal (4 atoms): 11 s on 16 vCPUs (Intel Xeon).", "melt, quench and vibrations of the glass with PET-MAD, 6 runs (109 atoms): 2,332 to 2,613 s each on 4 vCPUs (AMD EPYC).", "r²SCAN relaxation of the glass in the DFT code, 6 runs (109 atoms): 186 to 731 s each on 16 vCPUs (AMD EPYC, Intel Xeon).", "levels of the glass in the DFT code, once with HSE06 and twice with dielectric-dependent PBE0, 6 runs (109 atoms): 435 to 658 s each on 16 vCPUs (Intel Xeon).", "melt and quench of the insulator on the channel with PET-MAD, 10 runs (286 atoms): 554 to 1,786 s each on 16 vCPUs (AMD EPYC, Intel Xeon).", "r²SCAN relaxation of the stack in the DFT code, 10 runs (376 atoms): 370 to 1,316 s each on 16 vCPUs (AMD EPYC, Intel Xeon)."]}